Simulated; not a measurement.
{"formula": "Sr2Au2In3", "space_group": "C2/m", "property": "relaxed structure and formation energy", "method": {"name": "r²SCAN", "program": "dft", "known_error": "On alloys and other crystals with few anions or none in our tests, it missed measured formation enthalpies by 0.05 eV per atom and volumes by 1.5% on average. Its competing phases and elements may have used any of our builds. Put on one zero, their energies agreed within 0.13 meV per atom in nine of ten, but about one magnetic run in fifty ended in another state."}, "notes": ["A learned potential took the relaxation's first steps, and DFT finished it. No distortion of lower symmetry was looked for, except any that an order of spins or orbitals brings, so the crystal may be unstable against one.", "The values with spin–orbit coupling rest on a further run, with no atom moved. All the others leave it out.", "The hull is built from a list of measured and predicted phases of these elements, in the same method. Most of those were relaxed by a learned potential and then loosely by DFT, which in a few left the potential's cell as it was.", "In our tests the cohesive energies of 22 transition metals missed by 0.4 eV per atom on average, and a compound carries its elements' errors in proportion.", "The states at the Fermi level are averaged over about 0.1 eV.", "A label such as In1 counts that element's sites, in the structure's order.", "The formation energy is relative to fcc Sr (ferromagnetic in r²SCAN, unlike the real metal; the moments lower that metal by about 8 meV per Sr atom), fcc Au and tetragonal In.", "Our list of phases has no other structure of this formula, so none was compared."], "values": {"formation_energy_eV_per_atom": -0.61, "energy_above_hull_meV_per_atom": 76, "cohesive_energy_eV_per_atom": 3.13, "band_gap_eV": 0.0, "states_at_fermi_level_per_eV_per_atom": 0.52, "unenhanced_sommerfeld_coefficient_mJ_per_K2_per_mol_of_atoms": 1.22, "density_g_per_cm3": 8.21, "volume_Å3_per_atom": 26.41, "magnetic_order": "none", "formation_energy_with_spin_orbit_eV_per_atom": -0.618, "band_gap_with_spin_orbit_eV": 0.0, "states_at_fermi_level_with_spin_orbit_per_eV_per_atom": 0.53, "dimensions_of_bonding": 3, "is_polar": false, "nearest_neighbours_Å": {"Au–In": 2.81, "Sr–Au": 3.3}, "neighbours": {"Sr": "4 Au (1 at 3.30, 2 at 3.32 and 1 at 3.40 Å), 8 In at 3.50 to 3.76 Å and 3 Sr (2 at 3.95 and 1 at 4.22 Å)", "Au": "5 In (1 at 2.81, 2 at 2.92 and 2 at 2.95 Å) and 4 Sr (1 at 3.30, 2 at 3.32 and 1 at 3.40 Å)", "In1": "4 Au at 2.92 Å, 2 In at 3.10 Å and 6 Sr (4 at 3.63 and 2 at 3.67 Å)", "In2": "3 Au (1 at 2.81 and 2 at 2.95 Å), 4 In (1 at 3.10, 1 at 3.39 and 2 at 3.45 Å) and 5 Sr (2 at 3.50, 2 at 3.59 and 1 at 3.76 Å)"}, "shortest_distances_of_other_pairs_Å": {"Au–Au": 3.62}, "lowest_mixture_of_other_formulas": [{"formula": "Sr2Au3In4", "space_group": "P-62m", "share_of_atoms": 0.429, "formation_energy_eV_per_atom": -0.649, "structure_is_from": "the Materials Project"}, {"formula": "SrAuIn", "space_group": "Pnma", "share_of_atoms": 0.429, "formation_energy_eV_per_atom": -0.745, "structure_is_from": "the Materials Project"}, {"formula": "SrIn2", "space_group": "P6_3/mmc", "share_of_atoms": 0.143, "formation_energy_eV_per_atom": -0.621, "structure_is_from": "the Materials Project"}], "energy_above_that_mixture_meV_per_atom": 76}, "structure": {"cell": {"a": 11.403, "b": 4.58, "c": 7.87, "beta": 115.88}, "sites": [["Sr", "4i", 0.3581, 0, 0.2163], ["Au", "4i", 0.352, 0, 0.7809], ["In", "2a", 0, 0, 0], ["In", "4i", 0.1247, 0, 0.4378]], "relaxed_in": "r²SCAN", "before_relaxation": {"source": "a calculated one from the Alexandria database", "space_group": "C2/m", "cell": {"a": 11.448, "b": 4.614, "c": 7.958, "beta": 115.28}, "sites": [["Sr", "4i", 0.3583, 0, 0.2161], ["Au", "4i", 0.3502, 0, 0.7829], ["In", "2a", 0, 0, 0], ["In", "4i", 0.123, 0, 0.4387]]}}, "notes_on_the_results": {"notes": ["No moments survive from a start with parallel spins."]}, "run_times": {"relaxation_and_ground_state": ["The learned potential PET-MAD, first guess at the structure, which DFT may not use (7 atoms): 12 s on 4 vCPUs (AMD EPYC).", "r²SCAN single point, 3 runs (7 atoms): from 12 s (192 k-points, light settings) to 18 s (60 k-points, spin-polarised) on 4 vCPUs (AMD EPYC), summing to 46 s.", "r²SCAN single point (7 atoms, 525 k-points): 10 s on 16 vCPUs (AMD EPYC).", "r²SCAN relaxation (7 atoms, 240 k-points, 8 steps): 19 s on 16 vCPUs (AMD EPYC).", "r²SCAN single point with band energies (7 atoms, 240 k-points, bands at 339 k-points): 12 s on 16 vCPUs (AMD EPYC).", "r²SCAN single point with density of states (7 atoms, 108 k-points, 864-point k-mesh for the density of states): 10 s on 16 vCPUs (AMD EPYC).", "r²SCAN+SOC single point with density of states (7 atoms, 108 k-points, 864-point k-mesh for the density of states): 34 s on 16 vCPUs (AMD EPYC).", "Together these used 27 vCPU-minutes."]}}